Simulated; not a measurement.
{"formula": "CaCu2Ge", "space_group": "P6_3/mmc", "property": "orbital make-up of the electronic states", "method": {"name": "r²SCAN, with Löwdin's projections of the states", "program": "our DFT code", "known_error": "In our tests on 61 crystals, our DFT code and VASP agreed within 0.05 eV on a centre and 1 point on a share nine times in ten, but another choice of orbitals often changes a share by 10 to 60% of itself, and typically moves a centre by 0.1 eV, or by 0.3 for an early metal's d and 0.7 for a metal's p."}, "notes": ["Our DFT code projects the states on free atoms' orbitals, made orthogonal by Löwdin's method, and our own script averages over energy, so counts and shares are approximate.", "A shell's centre is the mean energy of the middle 80% of its filled states, over all its element's atoms, and its marks are the means around their 10% and 90% points. Its count includes its share of the bonds, so a formally empty shell has one too.", "Energies are from the Fermi level, and states are counted down to −12 eV, or −17 for Ge 4s and Ge 4p. A shell may have gaps between its marks, so its centre is a mean and needn't be a level. Weight in a distant band can pull a mark far out, and the centre too.", "Densities of states are of both spins, and are converged to about 5%, except beside narrow peaks and in dips. Those at the Fermi level are averaged over about 0.1 eV, so beside a steep edge they take in its tail.", "The rest of the states lies in shells that aren't named, such as most elements' outer s, or in no orbital, as between the atoms. Most metals' empty p shells aren't projected on, so their neighbours' counts and shares take in part of that weight.", "The empty d shell of Ca is projected on for the shares, and not for the counts.", "The d shell of Ca is wide enough to take in part of the neighbours' states, so its weight at the Fermi level can be too high."], "structure": {"cell": {"a": 4.151, "c": 9.857}, "sites": [["Ca", "2c", "1/3", "2/3", 0.25], ["Cu", "4f", "1/3", "2/3", 0.5469], ["Ge", "2a", 0, 0, 0]], "relaxed_in": "r²SCAN", "starting_structure": "a calculated one from the Alexandria database"}, "values": {"filled_shells": {"Cu 3d": {"electrons_per_atom": 9.8, "centre_eV": -3.51, "lower_mark_eV": -4.6, "upper_mark_eV": -2.6}, "Ge 4s": {"electrons_per_atom": 1.6, "centre_eV": -9.27, "lower_mark_eV": -10.7, "upper_mark_eV": -3.4}, "Ge 4p": {"electrons_per_atom": 3.9, "centre_eV": -3.26, "lower_mark_eV": -6.0, "upper_mark_eV": -0.7}}, "states_at_the_fermi_level_per_eV_per_atom": 0.31, "mean_states_per_eV_per_atom_in_ranges_from_the_fermi_level": {"−1.5 to 0 eV": 0.39, "−0.3 to 0 eV": 0.31, "0 to 0.3 eV": 0.33, "0 to 1.5 eV": 0.32}, "shares_at_the_fermi_level_percent": {"Ca 3d": 29, "Ge 4p": 26, "Cu 3d": 14, "Ge 4s": 2, "the rest": 29}, "states_at_the_fermi_level_per_eV_per_atom_of_its_element": {"Ca 3d": 0.35, "Cu 3d": 0.084, "Ge 4s": 0.03, "Ge 4p": 0.32}}, "ground_state": {"method": "r²SCAN", "program": "our DFT code", "energy_above_hull_meV_per_atom": 82, "magnetic_order": "none"}, "notes_on_the_results": {"notes": ["Within 1.5 eV of the Fermi level the density of states, per eV and atom and averaged over about 0.1 eV, is highest (0.49) at the lower end of that range. Within 1.5 eV of the Fermi level it is lowest (0.19) at +1.35 eV."]}, "run_times": {"this_property": ["Our DFT code, r²SCAN single point with density of states, 2 runs (8 atoms, 400 k-points, 2,268-point k-mesh for the density of states): 34 to 37 s each on 4 vCPUs (AMD EPYC).", "Of these, the runs added for the analysis of the shells (methods run: r²SCAN) used 2.3 vCPU-minutes.", "Of these, the runs added for the analysis of the Fermi level (methods run: r²SCAN) used 2.5 vCPU-minutes.", "A calculation may also rest on runs that weren't added for it."]}}